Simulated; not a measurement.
{"formula": "HoV6Sn6", "space_group": "P6/mmm", "property": "surface energy and work function", "of": {"face": "(1 0 -1 0)", "terminations": ["2 Sn, with 4 V at 0.79 Å beneath it as cut", "HoV2Sn2, with 2 Sn at 1.58 Å beneath it as cut"]}, "method": {"name": "r²SCAN on a slab", "program": "our DFT code", "known_error": "In our r²SCAN tests, work functions were 0.2 eV too low on average and up to 0.7 (37 faces of 16 crystals), and five elements' mean surface energies within 21% of measurement; compounds' are untested."}, "notes": ["The surface stress is rough: in our test on one face of a metal, it went from 0.8 to 1.9 N/m with the mesh and the thickness.", "The cut breaks 15.9 Sn–Sn (3.16 to 3.53 Å), 15.9 V–Sn (2.78 to 2.83 Å), 7.9 V–V (2.73 Å) and 6.0 Ho–Sn (3.16 Å) bonds per nm², for the two new faces together.", "The slab's two sides differ, so its energy and stress are their means, and any pair of numbers is in the order of the terminations.", "The slab is bare and stoichiometric. A learned potential (PET-OMat) chose its cut and starting positions, from which r²SCAN relaxed it, with its middle held. A reconstruction may have been missed, and no other thickness was tried.", "The values leave out spin–orbit coupling.", "The remaining notes are on the crystal's structure and ground state.", "Ho is calculated as trivalent, with its 4f electrons held in the core, so their moment and levels are left out. Its PAW file is pslibrary's, regenerated with an added f projector that was set by agreement with VASP.", "r²SCAN puts grey tin, the reference for Sn, about 0.1 eV per atom too far below white tin, the metal (against the real difference in Mehl et al., arXiv:2010.07168). So a metal's formation energy can be about 0.1 eV too high for each Sn atom, as our fit to measured intermetallics also finds, with a wide scatter. That changes its energy above the hull only where elemental Sn is a competing phase.", "The ground state's values with spin–orbit coupling are our DFT code's without it, plus the changes that VASP finds in r²SCAN, since our DFT code can't add it with our PAW files that hold 4f electrons in the core."], "structure": {"cell": {"a": 5.469, "c": 9.212}, "sites": [["Ho", "1a", 0, 0, 0], ["V", "6i", 0.5, 0, 0.2484], ["Sn", "2c", "1/3", "2/3", 0], ["Sn", "2d", "1/3", "2/3", 0.5], ["Sn", "2e", 0, 0, 0.3286]], "relaxed_in": "r²SCAN", "starting_structure": "a calculated one from the Open Quantum Materials Database", "slab": {"atoms": 39, "thickness_A": 14.2, "surface_cell": {"a": 5.47, "b": 9.21, "gamma": 90.0}}}, "values": {"mean_surface_energy_J_per_m2": 1.61, "work_function_eV": [4.26, 3.93], "mean_tensile_surface_stress_averaged_over_directions_N_per_m": 0.6, "outer_atoms_move_out_from_slab_middle_A": [{"Sn": {"least": 0.05, "greatest": 0.16}}, {"V": -0.26, "Ho": -0.04, "Sn": 0.09}]}, "ground_state": {"method": "r²SCAN", "program": "our DFT code", "energy_above_hull_meV_per_atom": 2, "magnetic_order_without_4f_moments": "none"}, "run_times": {"this_property": ["The learned potential PET-OMat, first guess at the structure, which DFT may not use (13 atoms): 9 s on 4 vCPUs (Intel Xeon).", "The learned potential PET-OMat, screening and relaxations of candidate slabs, 3 runs (at most 112 atoms): from 81 s (1 face) to 4.0 min (12 faces) on 16 vCPUs (AMD EPYC), summing to 6.7 min.", "Our DFT code, r²SCAN relaxation in a fixed cell, 2 runs (cell with vacuum): 64 s (26 atoms, 49 k-points, 4 steps) and 3.6 min (39 atoms, 28 k-points, 8 steps) on 4 vCPUs.", "Our DFT code, r²SCAN relaxation in a fixed cell, 2 runs (28 k-points, cell with vacuum, 6 steps): 47 s (52 atoms) and 75 s (39 atoms) on 16 vCPUs (AMD EPYC).", "Our DFT code, r²SCAN single point, 5 runs: from 20 s (13 atoms, 800 k-points) to 4.6 min (39 atoms, 60 k-points, cell with vacuum) on 4 vCPUs, summing to 11 min.", "Our DFT code, r²SCAN single point, 3 runs: from 5 s (52 atoms, 60 k-points, cell with vacuum) to 5 s (39 atoms, 60 k-points, cell with vacuum) on one H100 GPU, summing to 15 s.", "Together these used 3.4 vCPU-hours and 15 s of an H100.", "These runs were for 4 cuts of its faces together."]}}